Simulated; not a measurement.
{"material": "La₂Ni₃ on ZnO(0001)", "family": "contacts to zinc oxide and gallium oxide", "design": {"semiconductor": "ZnO", "face": "(0001)", "contact": "La2Ni3"}, "name": "La₂Ni₃ on ZnO(0001)", "semiconductor": "ZnO", "semiconductor_face": "(0001)", "contact": "La2Ni3", "contact_structure": "relaxed from COD 1540869", "contact_space_group": "Cmce", "spin": "none, so any magnetic order is left out", "terminating_element": null, "segregated_element": null, "method": "Periodic cells of alternating semiconductor and contact, each with two interfaces and its own orientation of the contact, which takes the strain. The learned potential PET-MAD chose each cell's endings and arrangement. Our DFT code then relaxed all but the semiconductor's middle in r²SCAN (PAW, 480 eV). A barrier joins r²SCAN's Fermi level to the bulk's HSE06 band edges through the electrostatic potential in that middle, with spin–orbit coupling in the valence edge. It is the named face's, and the interface energy is the mean of that face's and the opposite one's. The interface energy is against the bulk semiconductor and the strained contact, whose strain energy is the learned potential's, at the chemical potentials given, which are in the middle of any range that is left free, and against the pure element for any added atoms. That with no reservoir has each cell at the potentials that favour it least, of those that the two crystals allow. A relaxation has settled once its forces are under 0.12 eV/Å and the next step promises under 0.03 eV, or once they are under 0.35 eV/Å and two steps have gained under 0.03 eV.", "check_against_measurements": {"summary": "This method failed its comparison with measurements on such contacts. Against published electron barriers of 28 contacts on ZnO and β-Ga₂O₃, it was 0.57 eV off (root mean square), and 0.28 eV too low on average. The difference between two contacts was 0.75 eV off, which is worse than the 0.25 eV of predicting none, as it makes barriers vary with the metal far more than measured ones do. Compounds and interface energies are unchecked. That comparison came before the search was made to favour stoichiometric faces, and a rerun of most of its cases was still worse than predicting none. The calculated gaps of ZnO and β-Ga₂O₃ are only 2.50 and 4.19 eV, against a measured 3.35 (as quoted in Allen's thesis, University of Canterbury, 2008) and 4.88 (as quoted by Mock et al., Physical Review B 96, 245205, 2017), so hole barriers are probably too low. So these values are this method's, and aren't known to be a real contact's.", "properties": {}}, "notes": ["on this polar face the barrier is rough, as the potential's slope in the semiconductor's middle is followed in a straight line to the face", "every interface is clean and at 0 K; the search lets the outer 3 to 4 Å of each crystal mix, which for a reactive metal can take up most or all of the contact, as that may be only 11 Å thick", "the search is short and can miss the lowest arrangement, and the barriers have no image lowering or band bending", "the k-mesh is shifted to leave out the zone's centre, so states at a band's very edge aren't sampled; a negative barrier means that the Fermi level lies in the band, and its size is rough", "VASP supplied the band edges' small steps from the k-mesh to the true extrema, and the spin–orbit shift", "in choosing the cells, any more or less O than a stoichiometric face has was priced at whichever end of the semiconductor's range of chemical potentials favours it least", "the search could add or remove outer atoms, so the element that meets the contact needn't be the one that usually ends this face"], "caution": "Some of these results are doubtful; see the notes after them.", "electron_barrier_eV": -0.46, "hole_barrier_eV": 2.96, "hse06_band_gap_eV": 2.5, "interface_energy_J_per_m2": -3.79, "interface_energy_with_no_reservoir_J_per_m2": -2.12, "values_are": "means over the cells", "cells_without_a_result": 0, "barrier_standard_error_eV": 0.27, "barrier_standard_error_is": "from the 0.27 eV by which such a contact's cells usually scatter", "chemical_potentials_against_the_elements_eV": {"Zn": -1.64, "O": -1.64, "La": -0.34, "Ni": -0.23}, "cells": [{"contact_face": "(001)", "contact_strains_percent": [6.9, -5.3], "area_angstrom2": 72.7, "formula": "La26Ni30O72Zn64", "electron_barrier_eV": -0.46, "hole_barrier_eV": 2.96, "interface_energy_J_per_m2": -3.79, "rough_electron_barrier_at_the_opposite_face_eV": -0.52, "depth_of_the_deepest_atom_whose_bonding_differs_from_the_bulks_angstrom": 5.4, "k_mesh": [6, 2, 1], "largest_force_eV_per_angstrom": 0.063, "relaxation_settled": true, "thickest_mixed_layer_angstrom": 4.5, "contact_atoms": 56, "contact_atoms_over_3.6_angstrom_from_the_semiconductors": 27, "structure_from_the_learned_potential": {"lattice_angstrom": [[0.0, 5.61, 0.0], [-12.955, 0.0, 0.0], [1.479, 2.956, 38.503]], "species": ["Ni", "Ni", "Ni", "Ni", "Ni", "Ni", "Ni", "Zn", "Ni", "Ni", "La", "La", "La", "La", "La", "O", "O", "O", "O", "O", "O", "O", "O", "La", "Zn", "Zn", "Zn", "Zn", "Zn", "Zn", "Zn", "O", "O", "O", "O", "O", "O", "O", "O", "Zn", "Zn", "Zn", "Zn", "Zn", "Zn", "Zn", "Zn", "O", "O", "O", "O", "O", "O", "O", "O", "Zn", "Zn", "Zn", "Zn", "Zn", "Zn", "Zn", "Zn", "O", "O", "O", "O", "O", "O", "O", "O", "Zn", "Zn", "Zn", "Zn", "Zn", "Zn", "Zn", "Zn", "O", "O", "O", "O", "O", "O", "O", "O", "Zn", "Zn", "Zn", "Zn", "Zn", "Zn", "Zn", "Zn", "O", "O", "O", "O", "O", "O", "O", "O", "Zn", "Zn", "Zn", "Zn", "Zn", "Zn", "Zn", "Zn", "O", "O", "O", "O", "O", "O", "O", "O", "Zn", "Zn", "Zn", "Zn", "Zn", "Zn", "Zn", "Zn", "Zn", "Zn", "Zn", "Zn", "Zn", "Zn", "O", "Zn", "O", "O", "O", "O", "O", "Zn", "O", "La", "La", "La", "La", "O", "O", "O", "O", "O", "O", "O", "O", "La", "La", "La", "La", "Ni", "Ni", "Ni", "O", "Ni", "Ni", "Ni", "Ni", "Ni", "Ni", "La", "La", "La", "Ni", "Ni", "Ni", "La", "La", "La", "Ni", "Ni", "Ni", "Ni", "Ni", "Ni", "La", "La", "La", "Ni", "Ni", "Ni", "La", "La", "La"], "cartesian_positions_angstrom": [[-1.875, 1.045, -15.435], [-6.411, 5.36, -15.194], [-12.43, 1.521, -15.378], [-10.369, 2.62, -15.29], [-4.246, 0.756, -15.104], [-6.223, 2.293, -15.0], [-10.572, -0.139, -15.1], [-8.302, 3.828, -14.906], [-1.067, 3.024, -14.432], [-2.608, 4.843, -14.207], [-8.709, 0.855, -13.131], [-0.401, 0.088, -13.042], [-5.428, 4.882, -12.845], [-11.098, 3.374, -12.824], [-3.051, 2.177, -12.702], [-9.985, 5.07, -11.55], [-9.349, 2.403, -11.528], [-7.141, 0.321, -11.479], [-5.945, 3.387, -11.017], [-12.816, 3.92, -11.026], [-1.49, 0.947, -10.98], [-4.382, 0.631, -10.91], [-3.007, 3.452, -10.682], [-8.154, 4.099, -10.396], [-6.064, 1.538, -10.328], [-12.807, 1.918, -10.226], [-1.536, 4.631, -10.171], [-11.56, 5.178, -10.153], [-10.376, 1.63, -10.1], [-4.548, 4.422, -9.984], [-2.998, 1.618, -9.835], [-6.475, 1.815, -8.377], [-9.688, 1.898, -8.289], [-1.604, 4.724, -8.211], [-0.054, 1.96, -8.233], [-11.317, 4.712, -8.245], [-4.852, 4.628, -8.107], [-8.103, 4.633, -8.122], [-3.232, 1.836, -7.981], [-11.351, 2.854, -7.555], [-12.948, 0.082, -7.539], [-6.484, 5.599, -7.52], [-9.713, 5.63, -7.511], [-4.923, 2.734, -7.48], [-1.607, 2.877, -7.457], [-8.061, 2.719, -7.494], [-3.222, 5.543, -7.409], [-9.716, 0.01, -5.565], [-11.327, 2.819, -5.599], [-6.483, -0.007, -5.571], [-8.092, 2.784, -5.565], [-3.24, -0.013, -5.484], [-4.883, 2.788, -5.542], [0.012, 0.023, -5.586], [-1.613, 2.826, -5.517], [-11.339, 4.681, -4.9], [0.016, 1.884, -4.893], [-8.104, 4.665, -4.902], [-9.732, 1.874, -4.892], [-4.874, 4.658, -4.885], [-6.486, 1.843, -4.874], [-1.588, 4.695, -4.875], [-3.237, 1.878, -4.89], [-11.336, 4.675, -2.929], [0.0, 1.87, -2.929], [-8.097, 4.675, -2.929], [-9.716, 1.87, -2.929], [-4.858, 4.675, -2.929], [-6.478, 1.87, -2.929], [-1.619, 4.675, -2.929], [-3.239, 1.87, -2.929], [-9.716, 0.0, -2.296], [-11.336, 2.805, -2.296], [-6.478, 0.0, -2.296], [-8.097, 2.805, -2.296], [-3.239, 0.0, -2.296], [-4.858, 2.805, -2.296], [0.0, 0.0, -2.296], [-1.619, 2.805, -2.296], [-9.716, 0.0, -0.316], [-11.336, 2.805, -0.316], [-6.478, 0.0, -0.316], [-8.097, 2.805, -0.316], [-3.239, 0.0, -0.316], [-4.858, 2.805, -0.316], [0.0, 0.0, -0.316], [-1.619, 2.805, -0.316], [-11.336, 4.675, 0.316], [0.0, 1.87, 0.316], [-8.097, 4.675, 0.316], [-9.716, 1.87, 0.316], [-4.858, 4.675, 0.316], [-6.478, 1.87, 0.316], [-1.619, 4.675, 0.316], [-3.239, 1.87, 0.316], [-11.336, 4.675, 2.296], [0.0, 1.87, 2.296], [-8.097, 4.675, 2.296], [-9.716, 1.87, 2.296], [-4.858, 4.675, 2.296], [-6.478, 1.87, 2.296], [-1.619, 4.675, 2.296], [-3.239, 1.87, 2.296], [-9.716, 0.0, 2.929], [-11.336, 2.805, 2.929], [-6.478, 0.0, 2.929], [-8.097, 2.805, 2.929], [-3.239, 0.0, 2.929], [-4.858, 2.805, 2.929], [0.0, 0.0, 2.929], [-1.619, 2.805, 2.929], [-9.726, -0.027, 4.916], [-11.351, 2.816, 4.946], [-6.483, -0.044, 4.959], [-8.05, 2.783, 4.973], [-3.266, 0.024, 4.884], [-4.814, 2.744, 4.959], [-0.058, 0.029, 4.924], [-1.625, 2.895, 4.948], [-11.4, 4.709, 5.488], [-0.075, 1.911, 5.603], [-8.14, 4.682, 5.593], [-9.728, 1.846, 5.444], [-4.822, 4.619, 5.268], [-6.397, 1.822, 5.577], [-1.666, 4.748, 5.735], [-3.157, 1.813, 5.732], [-8.051, 2.988, 7.508], [-6.855, 5.261, 7.764], [-11.494, 2.719, 7.601], [-12.72, 0.63, 7.755], [-2.55, 0.162, 7.97], [-2.796, 3.244, 7.709], [-11.331, 4.693, 7.562], [-9.506, 5.466, 7.92], [-9.652, 1.895, 7.518], [-6.603, 1.616, 7.628], [-5.669, 4.273, 8.872], [-0.661, 5.766, 9.365], [-3.678, 0.949, 9.397], [-5.182, 2.335, 8.884], [-9.449, 5.539, 9.839], [-8.533, 1.709, 10.75], [-11.726, 4.829, 10.625], [-5.1, -0.311, 10.812], [-1.697, 1.682, 10.684], [-5.991, 1.968, 10.686], [-10.221, 3.131, 11.558], [-0.386, 3.31, 11.686], [-3.223, 0.94, 12.322], [-0.273, 6.053, 12.237], [-7.293, 0.469, 12.444], [-4.686, 4.246, 13.082], [-10.6, 5.908, 12.418], [-8.966, 4.554, 13.223], [-5.387, 2.067, 13.037], [-1.886, 4.559, 13.101], [-11.686, 2.235, 13.197], [-8.162, 1.559, 13.75], [-2.844, 1.577, 14.107], [-12.016, 5.223, 13.764], [-9.495, 2.607, 14.379], [-6.691, 1.25, 15.669], [-2.304, 3.088, 15.762], [-13.161, 4.04, 15.484], [-4.46, 1.936, 15.774], [-8.694, 5.655, 15.972], [-10.992, 5.016, 15.822], [-13.54, 0.957, 16.225], [-9.078, 2.819, 16.601], [-4.654, 4.728, 15.511], [-1.926, 4.629, 17.551], [-10.274, 0.404, 17.776], [-6.109, 2.736, 17.422], [-3.398, 2.102, 18.118], [-12.241, 3.833, 18.157], [-7.155, 5.713, 18.186], [-3.375, 5.114, 19.377], [-11.903, 1.082, 19.29], [-7.489, 2.758, 19.408], [-1.16, 6.052, 19.436], [-9.685, 1.936, 19.518], [-5.358, 3.879, 19.359], [-1.539, 3.356, 20.595], [-9.814, 4.71, 20.419], [-5.262, 1.271, 20.855], [-4.128, 4.03, 21.424], [-12.515, 5.19, 21.168], [-8.236, 1.455, 21.377], [-2.256, 6.262, 22.404], [-11.342, 1.882, 22.059], [-6.948, 4.032, 21.872]]}, "structure_relaxed_in_r2scan": {"lattice_angstrom": [[0.0, 5.61, 0.0], [-12.955, 0.0, 0.0], [1.597, 2.753, 38.788]], "species": ["Ni", "Ni", "Ni", "Ni", "Ni", "Ni", "Ni", "Zn", "Ni", "Ni", "La", "La", "La", "La", "La", "O", "O", "O", "O", "O", "O", "O", "O", "La", "Zn", "Zn", "Zn", "Zn", "Zn", "Zn", "Zn", "O", "O", "O", "O", "O", "O", "O", "O", "Zn", "Zn", "Zn", "Zn", "Zn", "Zn", "Zn", "Zn", "O", "O", "O", "O", "O", "O", "O", "O", "Zn", "Zn", "Zn", "Zn", "Zn", "Zn", "Zn", "Zn", "O", "O", "O", "O", "O", "O", "O", "O", "Zn", "Zn", "Zn", "Zn", "Zn", "Zn", "Zn", "Zn", "O", "O", "O", "O", "O", "O", "O", "O", "Zn", "Zn", "Zn", "Zn", "Zn", "Zn", "Zn", "Zn", "O", "O", "O", "O", "O", "O", "O", "O", "Zn", "Zn", "Zn", "Zn", "Zn", "Zn", "Zn", "Zn", "O", "O", "O", "O", "O", "O", "O", "O", "Zn", "Zn", "Zn", "Zn", "Zn", "Zn", "Zn", "Zn", "Zn", "Zn", "Zn", "Zn", "Zn", "Zn", "O", "Zn", "O", "O", "O", "O", "O", "Zn", "O", "La", "La", "La", "La", "O", "O", "O", "O", "O", "O", "O", "O", "La", "La", "La", "La", "Ni", "Ni", "Ni", "O", "Ni", "Ni", "Ni", "Ni", "Ni", "Ni", "La", "La", "La", "Ni", "Ni", "Ni", "La", "La", "La", "Ni", "Ni", "Ni", "Ni", "Ni", "Ni", "La", "La", "La", "Ni", "Ni", "Ni", "La", "La", "La"], "cartesian_positions_angstrom": [[-1.996, 1.225, -15.418], [-6.519, 5.519, -15.326], [-12.541, 1.766, -15.446], [-10.407, 2.685, -15.321], [-4.365, 0.871, -15.193], [-6.361, 2.359, -15.089], [-10.683, 0.208, -14.942], [-8.377, 3.953, -14.948], [-1.217, 3.209, -14.49], [-2.752, 4.968, -14.271], [-8.673, 1.027, -13.144], [-0.528, 0.251, -13.1], [-5.567, 4.868, -13.022], [-11.104, 3.566, -12.793], [-3.202, 2.272, -12.707], [-9.963, 5.251, -11.28], [-9.39, 2.556, -11.505], [-7.122, 0.388, -11.503], [-5.887, 3.409, -11.088], [-12.776, 3.845, -10.929], [-1.455, 0.907, -10.934], [-4.353, 0.668, -10.924], [-2.958, 3.439, -10.644], [-8.085, 4.165, -10.4], [-6.019, 1.573, -10.379], [-12.768, 1.876, -10.194], [-1.5, 4.614, -10.177], [-11.621, 5.122, -10.043], [-10.338, 1.5, -10.232], [-4.519, 4.469, -10.079], [-2.954, 1.608, -9.843], [-6.461, 1.8, -8.402], [-9.681, 1.83, -8.333], [-1.589, 4.701, -8.195], [-0.041, 1.922, -8.183], [-11.314, 4.68, -8.163], [-4.838, 4.614, -8.166], [-8.084, 4.597, -8.102], [-3.22, 1.812, -7.984], [-11.308, 2.784, -7.58], [-12.95, 0.054, -7.504], [-6.458, 5.588, -7.544], [-9.688, 5.605, -7.501], [-4.914, 2.732, -7.521], [-1.6, 2.855, -7.459], [-8.066, 2.676, -7.518], [-3.226, 5.518, -7.427], [-9.703, -0.008, -5.548], [-11.313, 2.795, -5.6], [-6.471, -0.016, -5.582], [-8.086, 2.764, -5.575], [-3.238, -0.028, -5.491], [-4.877, 2.779, -5.562], [0.017, 0.005, -5.549], [-1.609, 2.81, -5.508], [-11.325, 4.656, -4.908], [0.025, 1.877, -4.898], [-8.085, 4.646, -4.914], [-9.718, 1.859, -4.895], [-4.87, 4.644, -4.892], [-6.474, 1.835, -4.885], [-1.593, 4.68, -4.877], [-3.24, 1.865, -4.901], [-11.336, 4.675, -2.929], [0.0, 1.87, -2.929], [-8.097, 4.675, -2.929], [-9.716, 1.87, -2.929], [-4.858, 4.675, -2.929], [-6.478, 1.87, -2.929], [-1.619, 4.675, -2.929], [-3.239, 1.87, -2.929], [-9.716, 0.0, -2.296], [-11.336, 2.805, -2.296], [-6.478, 0.0, -2.296], [-8.097, 2.805, -2.296], [-3.239, 0.0, -2.296], [-4.858, 2.805, -2.296], [0.0, 0.0, -2.296], [-1.619, 2.805, -2.296], [-9.716, 0.0, -0.316], [-11.336, 2.805, -0.316], [-6.478, 0.0, -0.316], [-8.097, 2.805, -0.316], [-3.239, 0.0, -0.316], [-4.858, 2.805, -0.316], [0.0, 0.0, -0.316], [-1.619, 2.805, -0.316], [-11.336, 4.675, 0.316], [0.0, 1.87, 0.316], [-8.097, 4.675, 0.316], [-9.716, 1.87, 0.316], [-4.858, 4.675, 0.316], [-6.478, 1.87, 0.316], [-1.619, 4.675, 0.316], [-3.239, 1.87, 0.316], [-11.336, 4.675, 2.296], [0.0, 1.87, 2.296], [-8.097, 4.675, 2.296], [-9.716, 1.87, 2.296], [-4.858, 4.675, 2.296], [-6.478, 1.87, 2.296], [-1.619, 4.675, 2.296], [-3.239, 1.87, 2.296], [-9.716, 0.0, 2.929], [-11.336, 2.805, 2.929], [-6.478, 0.0, 2.929], [-8.097, 2.805, 2.929], [-3.239, 0.0, 2.929], [-4.858, 2.805, 2.929], [0.0, 0.0, 2.929], [-1.619, 2.805, 2.929], [-9.713, -0.001, 4.925], [-11.382, 2.838, 4.902], [-6.474, -0.058, 4.935], [-8.011, 2.8, 4.932], [-3.274, -0.047, 4.921], [-4.862, 2.698, 4.925], [-0.145, 0.0, 4.918], [-1.65, 2.877, 4.883], [-11.435, 4.757, 5.382], [-0.132, 1.891, 5.496], [-8.077, 4.696, 5.694], [-9.697, 1.926, 5.339], [-4.848, 4.565, 5.417], [-6.395, 1.763, 5.684], [-1.766, 4.632, 5.876], [-3.172, 1.772, 5.665], [-8.103, 3.051, 7.54], [-7.515, 5.329, 8.225], [-11.651, 2.823, 7.431], [-12.94, 0.756, 7.662], [-1.975, -0.868, 8.684], [-3.209, 2.898, 7.803], [-11.52, 4.766, 7.438], [-9.924, 5.8, 7.699], [-9.797, 2.121, 7.354], [-6.834, 1.547, 7.698], [-6.83, 3.982, 9.502], [-0.424, 5.807, 9.41], [-2.789, -0.664, 10.59], [-5.42, 2.571, 8.77], [-9.18, 5.799, 9.451], [-8.388, 1.868, 10.778], [-11.5, 4.941, 10.641], [-5.145, -0.579, 10.753], [-1.615, 1.738, 10.662], [-5.398, 1.764, 10.63], [-10.002, 3.416, 11.59], [-0.149, 3.26, 11.586], [-2.808, 1.435, 12.621], [-0.044, 6.034, 12.277], [-7.12, 0.59, 12.444], [-4.591, 4.354, 13.05], [-10.142, 6.284, 12.017], [-8.875, 4.79, 13.301], [-5.177, 2.032, 13.01], [-1.985, 4.616, 12.811], [-11.506, 2.226, 13.101], [-7.939, 1.722, 13.786], [-2.783, 1.601, 14.472], [-12.412, 5.244, 13.936], [-9.333, 2.746, 14.357], [-6.722, 1.14, 15.81], [-2.427, 3.266, 15.996], [-13.216, 4.011, 15.75], [-4.562, 2.056, 15.906], [-8.837, 5.662, 16.197], [-11.108, 5.108, 15.872], [-13.547, 1.065, 16.294], [-9.05, 2.826, 16.586], [-4.676, 4.808, 15.577], [-1.885, 4.721, 17.771], [-10.497, 0.694, 17.835], [-6.162, 2.692, 17.588], [-3.423, 2.218, 18.32], [-12.15, 3.995, 18.241], [-7.231, 5.704, 18.299], [-3.39, 5.106, 19.572], [-11.973, 1.185, 19.612], [-7.51, 2.692, 19.601], [-1.174, 5.969, 19.732], [-9.744, 1.998, 19.778], [-5.43, 3.889, 19.537], [-1.277, 3.27, 20.848], [-9.85, 4.786, 20.58], [-5.317, 1.169, 20.994], [-4.052, 3.896, 21.551], [-12.534, 5.325, 21.527], [-8.231, 1.375, 21.625], [-2.328, 6.201, 22.568], [-11.132, 1.899, 22.399], [-6.94, 3.897, 22.069]]}}], "notes_on_the_results": {"notes": ["in cell 1 one or more of the contact's atoms have at least four O neighbours, as in their oxide, which the mixed layer's thickness can miss; the barrier is that of this reacted interface", "in cell 1 the two interfaces together hold much more O than the semiconductor's formula gives, as the search could add and remove atoms; a real contact with less O to draw on could have another barrier", "at electron barriers under 0.37 eV the Fermi level is inside r²SCAN's own conduction band, whose electrons may hold the barrier up", "in its cell the two crystals have mixed, so the interface isn't abrupt: the barrier there is that of the mixed layer found, and not of the contact's own crystal and face, and the interface energy includes the heat of that reaction, as far as this thin cell and short search let it go", "the search could add or remove atoms at the chemical potentials given, as if from a reservoir, and the interface energy includes what that gained; had the two crystals been their only source, with pure elements left over, the same cells would give −2.12 J/m², or less if those elements reacted in turn"]}, "run_times": ["structure search with the learned potential PET-MAD (192 atoms): 836 s on 16 vCPUs (AMD EPYC).", "r²SCAN relaxation in our DFT code (192 atoms): 1,040 s on 16 vCPUs (AMD EPYC).", "r²SCAN single point in our DFT code (192 atoms): 3,699 s on 16 vCPUs (Intel Xeon)."]}